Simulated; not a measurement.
{"formula": "CaMoO4", "space_group": "C2/m", "property": "relaxed structure and formation energy", "method": {"name": "r²SCAN", "program": "dft", "known_error": "On oxides and halides in our tests, it missed measured formation enthalpies by 0.07 eV per atom and volumes by 1% on average. Its competing phases and elements may have used any of our builds. Put on one zero, their energies agreed within 0.13 meV per atom in nine of ten, but about one magnetic run in fifty ended in another state."}, "notes": ["A learned potential took the relaxation's first steps, and DFT finished it. No distortion of lower symmetry was looked for, except any that an order of spins or orbitals brings, so the crystal may be unstable against one.", "The hull is built from a list of measured and predicted phases of these elements, in the same method. Most of those were relaxed by a learned potential and then loosely by DFT, which in a few left the potential's cell as it was.", "In our tests the cohesive energies of 22 transition metals missed by 0.4 eV per atom on average, and a compound carries its elements' errors in proportion.", "A label such as Ca1 counts that element's sites, in the structure's order.", "The formation energy is relative to fcc Ca, bcc Mo and O₂ molecules.", "In a wide-gap oxide of Ti, V, Nb, Ta, Mo or W, the gap in r²SCAN is typically 0 to 15% below the measured edge of absorption, by our tests."], "structure": {"cell": {"a": 10.997, "b": 10.059, "c": 7.465, "beta": 103.58}, "sites": [["Ca", "4g", 0, 0.1879, 0], ["Ca", "4i", 0.2117, 0, 0.3663], ["Mo", "4h", 0, 0.25, 0.5], ["Mo", "4i", 0.2684, 0, 0.9029], ["O", "4i", 0.1453, 0, 0.0316], ["O", "4i", 0.202, 0, 0.6658], ["O", "8j", 0.0445, 0.1551, 0.3218], ["O", "8j", 0.1272, 0.3491, 0.6037], ["O", "8j", 0.1418, 0.3566, 0.0397]], "relaxed_in": "r²SCAN", "before_relaxation": {"source": "a guess, made by putting other elements into another crystal's structure, and relaxing or resizing it with learned potentials", "space_group": "C2/m", "cell": {"a": 10.987, "b": 10.1, "c": 7.465, "beta": 104.3}, "sites": [["Ca", "4g", 0, 0.1875, 0], ["Ca", "4i", 0.2098, 0, 0.3706], ["Mo", "4h", 0, 0.251, 0.5], ["Mo", "4i", 0.2687, 0, 0.9092], ["O", "4i", 0.1452, 0, 0.0358], ["O", "4i", 0.2026, 0, 0.6707], ["O", "8j", 0.0432, 0.1557, 0.3221], ["O", "8j", 0.1286, 0.3497, 0.6022], ["O", "8j", 0.1408, 0.3573, 0.0336]]}}, "values": {"formation_energy_eV_per_atom": -2.685, "energy_above_hull_meV_per_atom": 70, "cohesive_energy_eV_per_atom": 5.86, "band_gap_eV": 4.42, "gap_is_direct": true, "least_direct_gap_eV": 4.42, "density_g_per_cm3": 3.31, "volume_Å3_per_atom": 16.72, "magnetic_order": "none", "dimensions_of_bonding": 3, "is_polar": false, "nearest_neighbours_Å": {"Mo–O": 1.74, "Ca–O": 2.26}, "neighbours": {"Ca1 and Ca2": "6 O at 2.26 to 2.45 Å [CaO₆ octahedron, angles 79 to 102°]", "Mo1 and Mo2": "4 O at 1.74 to 1.83 Å [MoO₄ tetrahedron, angles 108 to 116°]", "O1": "1 Mo at 1.83 Å and 3 Ca (1 at 2.43 and 2 at 2.45 Å)", "O2, O4 and O5": "1 Mo at 1.74 to 1.75 Å and 1 Ca at 2.26 to 2.30 Å", "O3": "1 Mo at 1.80 Å and 2 Ca at 2.36 and 2.37 Å"}, "shortest_distances_of_other_pairs_Å": {"Ca–Mo": 3.66, "Ca–Ca": 3.67}, "lowest_mixture_of_other_formulas": [{"formula": "CaMo2O7", "space_group": "P2_1", "share_of_atoms": 0.667, "formation_energy_eV_per_atom": -2.383, "structure_is_from": "the Materials Project"}, {"formula": "Ca3MoO6", "space_group": "R-3", "share_of_atoms": 0.333, "formation_energy_eV_per_atom": -2.941, "structure_is_from": "Alexandria"}], "energy_above_that_mixture_meV_per_atom": -116}, "measured": ["Measured on CaMoO4 (I41/a): band gap 3.87 eV (powder, optical band gap).", "Measured on CaMoO4 (tetragonal scheelite, I41/a): band gap 4.5 eV (single crystal, optical absorption).", "Measured on CaMoO4 (tetragonal scheelite, I41/a): band gap 3.79 eV (powder, UV-vis diffuse reflectance).", "Measured on CaMoO4 (I41/a): band gap 4.76 eV (single crystal, optical absorption edge).", "Measured on CaMoO4 (powellite, I41/a): density 4.23 g/cm³ (specific gravity of mineral).", "Measured on CaMoO4 (phase not stated): density 4255 kg/m³ (single crystal, tetragonal 4/m).", "Measured on CaMoO4 (I41/a): formation enthalpy -1545 kJ/mol (298.15 K, solution calorimetry and solubility).", "Measured on CaMoO4 (tetragonal, I41/a): formation enthalpy -1546 kJ/mol (298 K).", "Measured on CaMoO4 (I41/a): formation enthalpy -1541.4 kJ/mol (single crystal, 298 K).", "Measured on CaMoO4 (I41/a): volume 12.99 Å³/atom (298 K, diffraction).", "Measured on CaMoO4 (I41/a): volume 12.98 Å³/atom (diffraction)."], "notes_on_the_results": {"notes": ["Through its 6 O, Ca1 shares edges with 3 Ca, and corners with 6 Mo. Through its 6 O, Ca2 shares edges with 2 Ca, and corners with 6 Mo. Through its 4 O, each Mo shares corners with 6 Ca.", "The crystal lies 70 meV per atom above another structure of this formula, a measured one (COD 1570754) in space group I4_1/a. That structure has a formation energy of −2.755 eV per atom and 13.0 Å³ per atom, and is listed with 12 atoms in its primitive cell. On its own mesh of k-points, that structure's gap is 3.8 eV in r²SCAN.", "The relaxed crystal is itself among the listed phases, one built by analogy with a form of MgMoO₄.", "No moments survive from a start with parallel spins.", "The band gap is direct, at Γ."]}, "run_times": {"relaxation_and_ground_state": ["The learned potential PET-MAD, first guess at the structure, which DFT may not use (24 atoms): 14 s on 4 vCPUs (AMD EPYC).", "r²SCAN single point (24 atoms, 24 k-points, spin-polarised): 18 s on 4 vCPUs (AMD EPYC).", "r²SCAN single point (24 atoms, 96 k-points): 10 s on 16 vCPUs (AMD EPYC).", "r²SCAN relaxation (24 atoms, 24 k-points, 5 steps): 8 s on 16 vCPUs (AMD EPYC).", "r²SCAN single point with band energies, 2 runs (24 atoms, 24 k-points): 8 s (bands at 21 k-points) and 14 s (bands at 80 k-points) on 16 vCPUs (AMD EPYC).", "Together these used 13 vCPU-minutes."]}}